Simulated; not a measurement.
{"formula": "La2(HPO3)3·2H2O", "space_group": "P-1", "property": "effective masses", "method": {"name": "r²SCAN without spin–orbit coupling or phonons, as the bare bands' conductivity masses, averaged over each edge's carriers at 300 K", "program": "The DFT code and BoltzTraP2 26.3.1"}, "notes": ["A carrier's mass is the harmonic mean over directions.", "The distance to the next band is the least at one k-point, among the states within 0.1 eV of the edge.", "A density-of-states mass gives the effective density of states at 300 K, and can lie under the conductivity mass where a band isn't parabolic.", "Values are capped at 50 mₑ. A heavier mass is only rough, and the interpolation's noise can make it far too light.", "Coordinates of k are in the reciprocal axes of the conventional cell.", "The remaining notes are on the crystal's structure and ground state.", "The gap in r²SCAN is typically 20 to 30% too narrow, by our tests."], "caution": "Some of these results are doubtful; see the notes after them.", "values": {"electron_mass_mₑ": "over 50", "electron_masses_by_direction_mₑ": {"at 17° from b": "over 50", "at 15° from [01−1]": "over 50", "at 13° from the normal to the bc plane": "over 50"}, "electron_density_of_states_mass_mₑ": 22, "effective_density_of_conduction_states_at_300_K_per_cm3": 2.6e+21, "conduction_bottom_at": "Γ", "distance_to_the_next_conduction_band_eV": 0.0, "hole_mass_mₑ": 13, "hole_masses_by_direction_mₑ": {"at 10° from the normal to the ab plane": 6.8, "at 9° from [1−10]": 17, "at 12° from [110]": "over 50"}, "hole_density_of_states_mass_mₑ": 14, "effective_density_of_valence_states_at_300_K_per_cm3": 1.3e+21, "valence_top_at": "zone-boundary point k = (0, 0, 0.5)", "distance_to_the_next_valence_band_eV": 0.0}, "structure": {"cell": {"a": 8.2, "b": 8.379, "c": 9.477, "alpha": 62.4, "beta": 68.06, "gamma": 75.33}, "sites": [["La", "2i", 0.0978, 0.0704, 0.1384], ["La", "2i", 0.3098, 0.7227, 0.5094], ["H", "2i", -0.026, 0.4762, 0.8701], ["H", "2i", 0.0671, 0.3905, 0.6113], ["H", "2i", 0.2608, 0.3277, 0.6034], ["H", "2i", 0.1714, 0.6117, 0.964], ["H", "2i", 0.2423, 0.3417, 0.3397], ["H", "2i", 0.4246, 0.5806, 0.1072], ["H", "2i", 0.4587, 0.8757, 0.8391], ["P", "2i", 0.1238, 0.2159, 0.3949], ["P", "2i", 0.3302, 0.9727, 0.7583], ["P", "2i", 0.5069, 0.3259, 0.8399], ["O", "2i", -0.0089, 0.8112, 0.4279], ["O", "2i", -0.0042, 0.7051, 0.7204], ["O", "2i", 0.0646, 0.6402, 0.0406], ["O", "2i", 0.1737, 0.4348, 0.5946], ["O", "2i", 0.1669, 0.0238, 0.884], ["O", "2i", 0.2273, 0.0472, 0.372], ["O", "2i", 0.2722, 0.8461, 0.7142], ["O", "2i", 0.3355, 0.2609, 0.9726], ["O", "2i", 0.3493, 0.8226, 0.1909], ["O", "2i", 0.4087, 0.1412, 0.6109], ["O", "2i", 0.4817, 0.4597, 0.6694]], "relaxed_in": "r²SCAN", "starting_structure": "a calculated one from the Materials Project"}, "ground_state": {"method": "r²SCAN", "program": "dft", "energy_above_hull_meV_per_atom": 31, "magnetic_order": "none"}, "notes_on_the_results": {"notes": ["Electrons, whose edge lies at Γ: 63 mₑ at 17° from b, 88 at 15° from [01−1] and 240 at 13° from the normal to the bc plane, with a harmonic mean of 96. Their density-of-states mass, with all bands and valleys, is 22.3 mₑ. At the edge's own wavevector, the next band lies 0.05 eV higher. Among the states within 0.1 eV of the edge, that vertical distance falls to zero.", "Holes, whose edge lies at the zone-boundary point k = (0, 0, 0.5): 6.85 mₑ at 10° from the normal to the ab plane, 16.8 at 9° from [1−10] and 58 at 12° from [110], with a harmonic mean of 13.5. Their density-of-states mass, with all bands and valleys, is 14.0 mₑ. At the edge's own wavevector, the next band lies 0.01 eV lower. Among the states within 0.1 eV of the edge, that vertical distance falls to zero.", "HSE06 puts the conduction bottom at zone-boundary point k = (0.5, 0, 0.5), so the electrons' masses may differ from these."], "on_the_method": {"known_error": "We have no test on bands as narrow as its electrons' and holes', whose masses depend strongly on the functional, and whose real carriers often hop as small polarons."}}, "run_times": {"this_property": ["r²SCAN single point with band energies, 5 runs (46 atoms, 3×3×3 k-mesh): from 10 s (bands at 1 k-point) to 63 s (bands at 320 k-points) on 16 vCPUs (AMD EPYC), summing to 3.4 min.", "BoltzTraP2, band interpolation and Boltzmann transport (46 atoms, 35 bands, 331 irreducible k-points): 9 s on 4 vCPUs (Intel Xeon).", "Together these used 56 vCPU-minutes."]}}